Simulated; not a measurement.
{"property": "adsorption energy", "adsorbate": "AlMe2(OiPr)", "adsorbate_name": "isopropoxodimethylaluminium", "adsorbate_formula": "C5H13AlO", "surface": "bare monoclinic HfO₂(001)", "series": ["Adsorption of compounds of Al on bare monoclinic HfO₂(001), changing the ligands", "Adsorption of AlMe2(OiPr) on monoclinic HfO₂(001), changing how the surface is ended"], "definition": "The energy of the slab with one adsorbate, less those of the relaxed clean slab and the free adsorbate, so that a negative one means binding. It has no zero-point, thermal or spin–orbit term.", "method": "Plane-wave PAW DFT, with a dipole correction and Gaussian smearing of 0.01 eV, extrapolated to none. r²SCAN+rVV10 relaxed the slabs at a cutoff of 570 eV with the Γ point. rev-vdW-DF2, RPBE-D3, HSE06-D3 and ωB97M-V are self-consistent single points on those structures, at 510 eV (570 for ωB97M-V). D3 is the dftd3 library's, with zero damping for RPBE and Becke–Johnson damping for HSE06. The free adsorbate is in a box, at Γ, relaxed from a conformer that the learned potential OrbMol chose. The DFT code's cutoffs are the middle of a smooth edge, and its single points have its search for lower electronic states. The slab's runs have no spin, and that with the adsorbate was tested for a magnetic state.", "slab": "The slab was cut from the bulk crystal, with 4 trilayers, of which the lowest is held. Its back is bare and relaxed. Its cell has 64 O and 32 Hf, and one adsorbate on one side, which is 0.95 per nm².", "search": "The learned potential PET-MAD with D3 and another learned potential proposed poses from 240 starts and 48 further moves. DFT took a few steps in 13 trials, and went on to relax 5. The search was for the whole molecule, and didn't look for its reactions, whose products may lie much lower. Starts were put in contact, so a barrier may lie between the gas and a structure here.", "known_errors": "Against 25 measured energies of small molecules on bare MgO, TiO₂ and ZnO, r²SCAN+rVV10 passed our check. It missed them by 0.12 eV on average (20% of their mean), always binding too strongly, and changes between like cases by 0.08 eV (23%). The other methods' errors in the energies were 9% in rev-vdW-DF2, 17% in RPBE-D3, 24% in HSE06-D3 and 19% in ωB97M-V. None of those adsorbates had Al, so this case counts as unchecked. In 76 adsorptions of molecules on silicon and, less often, its oxide and nitride, mostly weak ones, the mean differences from our values corrected to CCSD(T) were 8% (0.05 eV) for r²SCAN+rVV10, 10% for rev-vdW-DF2, 12% for ωB97M-V, 15% for RPBE-D3 and 17% for HSE06-D3. In 70 random cases, two searches that were at least as thorough as this one differed by over 0.05 eV in five (by up to 1.2 eV, or about 50%), and in a sixth only one of them found a minimum with the molecule whole. So a lower structure is missed in a few per cent or more. In 25 cases, 1.3 to 2 times the area moved the energy by 0.02 eV on average (1%), and 0.19 at most. In 27 cases on nine crystalline faces, a slab half as thick again moved it by 0.01 eV on average (1%) and 0.08 at most, but on rutile TiO₂(110) the thickness moved it by up to 0.3 eV (12%).", "notes": ["The energies count from a single molecule, but its vapour can be largely dimers or larger clusters, from which it would bind less strongly.", "The energies here count from a higher, metastable form."], "adsorption_energy_eV": {"r²SCAN+rVV10": -4.21, "rev-vdW-DF2": -3.58, "RPBE-D3": -3.4, "HSE06-D3": -4.36, "ωB97M-V": -4.27}, "agreement": "The 5 functionals agree on the sign. They span 0.96 eV, or 23% of r²SCAN+rVV10's value.", "lower_product_from_another_start": {"about": "So in r²SCAN+rVV10 the whole adsorbate is at best metastable. The barrier to this wasn't calculated and may be high, and other products may lie lower.", "binding": "It is split into C4H10AlO (bonded to the surface's Hf and O) and CH3 (bonded to the surface's Hf). Within the adsorbate 1 Al–C bond opened. Within the slab 1 Hf–O bond opened and 1 Hf–O bond formed.", "energy_from_the_same_zero_eV": {"r²SCAN+rVV10": -4.7, "rev-vdW-DF2": -3.95, "RPBE-D3": -3.55, "HSE06-D3": -4.81, "ωB97M-V": -4.81}}, "in_r²SCAN+rVV10": {"geometry": {"about": "A bond here is a distance within 0.4 Å of the sum of two covalent radii, or 0.3 Å with H.", "binding": "Its O is bonded to 1 Hf of the surface; its Al is bonded to 1 O of the surface. Within the slab 1 Hf–O bond opened and 1 Hf–O bond formed.", "bonds_to_the_surface": {"adsorbate O (which had bonds to 1 C and 1 Al) to surface Hf (which had bonds to 5 O)": {"ang": [2.08], "bond_index_ICOBI": [0.62]}, "adsorbate Al (which had bonds to 2 C and 1 O) to surface O (which had bonds to 2 Hf)": {"ang": [1.79], "bond_index_ICOBI": [0.57]}}, "height_of_its_lowest_O_over_the_outermost_O_ang": 1.12, "its_most_changed_bonds_free_and_adsorbed_ang": {"Al–O": [[1.698, 1.896]], "C–O": [[1.416, 1.493]], "Al–C": [[1.949, 1.992], [1.94, 1.953]]}, "largest_move_in_the_slab_but_for_H_ang": {"O": 1.72}, "shortest_distance_to_its_periodic_images_ang": 4.05}, "parts_of_the_energy_eV": {"straining_the_slab": 0.92, "straining_the_adsorbate": 1.42, "between_its_periodic_images_without_the_slab": -0.02, "joining_the_two_in_those_shapes": -6.53}, "rVV10's_term_within_the_whole_eV": -0.61, "bader_charges_e": {"net_on_the_adsorbate's_atoms": 0.14, "at_its_closest_bonds_before_and_after": {"adsorbate O (which had bonds to 1 C and 1 Al)": [-1.43, -1.33], "surface Hf (which had bonds to 5 O)": [2.65, 2.64], "adsorbate Al (which had bonds to 2 C and 1 O)": [2.4, 2.47], "surface O (which had bonds to 2 Hf)": [-1.32, -1.5]}}, "dipole_of_the_free_adsorbate_debye": 0.88, "shift_of_the_vacuum_level_on_adsorption_eV": -0.37, "other_relaxed_structures": [{"binding": "Its O is bonded to 1 Hf of the surface; its Al is bonded to 1 O of the surface. Within the slab 1 Hf–O bond opened and 1 Hf–O bond formed.", "closest_bonds": ["adsorbate O (which had bonds to 1 C and 1 Al) to surface Hf (which had bonds to 5 O), 2.10 Å", "adsorbate Al (which had bonds to 2 C and 1 O) to surface O (which had bonds to 2 Hf), 1.80 Å"], "energy_from_the_same_zero_eV": -4.07}], "structure": {"about": "In Å, from the slab's nearest atom, with z along the outward normal.", "cell_ang": [[10.179, 0.0, 0.0], [0.0, 10.368, 0.0], [0.0, 0.0, 34.0]], "adsorbate": ["Al -0.95 -0.05 1.52", "C 0.02 0.85 2.95", "H 0.21 1.90 2.72", "H 0.99 0.36 3.07", "H -0.46 0.81 3.94", "C -1.62 -1.91 1.74", "H -2.67 -2.01 1.47", "H -1.56 -2.14 2.82", "H -1.07 -2.74 1.28", "C -4.66 0.26 2.25", "C -3.29 0.88 2.39", "C -3.27 2.28 2.95", "O -2.57 0.85 1.09", "H -5.14 0.21 3.22", "H -4.59 -0.76 1.86", "H -5.31 0.87 1.61", "H -2.70 0.23 3.06", "H -2.25 2.66 3.00", "H -3.87 2.95 2.33", "H -3.69 2.27 3.95"], "nearest_atoms_of_the_slab": ["O 0.00 0.00 0.00", "Hf -3.46 1.48 -0.69", "O 0.86 -2.98 -0.01", "O -4.69 2.70 0.13", "O -4.57 -2.65 0.06", "O -6.92 0.01 -0.25", "O 0.59 2.74 0.06", "Hf -0.13 -1.66 -1.15", "O -1.93 -2.54 -1.47", "O -1.82 -5.15 -0.17", "Hf -3.28 -3.85 -0.82", "Hf -5.66 -1.30 -1.03", "O -2.06 2.57 -1.51", "O -4.04 -0.17 -1.74", "Hf 1.62 1.20 -0.79"]}}, "orbital_levels_from_the_vacuum_eV": {"about": "A thin slab's edges differ from a thick crystal's, and may be those of either face. An empty level within 1.2 eV of the vacuum is left out.", "r²SCAN+rVV10": {"clean_slab_over_the_whole_zone": {"highest_filled": -7.39, "lowest_empty": -3.16}, "free_adsorbate": {"highest_filled": -6.43}, "with_the_adsorbate_on_the_mesh": {"highest_filled": -6.31, "lowest_empty": -2.78, "shares_of_those_on_the_adsorbate": [0.93, 0.0]}}, "HSE06": {"clean_slab_over_the_whole_zone": {"highest_filled": -8.09, "lowest_empty": -2.76}, "free_adsorbate": {"highest_filled": -7.13}, "with_the_adsorbate_on_the_mesh": {"highest_filled": -6.91, "lowest_empty": -2.43, "shares_of_those_on_the_adsorbate": [0.94, 0.0]}}}, "runs_below": "They are those on the slab with its adsorbate, and any that ran out of memory. The references' had like inputs, and are left out with their warnings. The first steps were stopped after six on purpose, which the DFT code can call a failure.", "run_times": ["run in the DFT code that needed more memory, 3 runs: 39 to 1,111 s each on 8 vCPUs (AMD EPYC, Intel Xeon).", "relaxations with a learned potential, and not DFT (116 atoms): 78 s on one shared H100.", "search for poses with the learned potential PET-MAD-S 1.6.0 and D3 (116 atoms): 1,398 s on 16 vCPUs (AMD EPYC).", "r²SCAN+rVV10 first steps from several poses in the DFT code, 4 runs (116 atoms): 310 to 1,486 s each on 8 vCPUs (AMD EPYC, Intel Xeon).", "r²SCAN+rVV10 relaxation, 5 runs (116 atoms): 56 to 338 s each on 8 vCPUs (AMD EPYC, Intel Xeon).", "r²SCAN+rVV10 single point, 3 runs (116 atoms): 240 to 530 s each on 8 vCPUs (AMD EPYC, Intel Xeon).", "rev-vdW-DF2 and RPBE single points, 2 runs (116 atoms): 49 to 68 s each on 8 vCPUs (AMD EPYC).", "HSE06 single point, 2 runs (116 atoms): 807 to 1,435 s each on 8 vCPUs (Intel Xeon).", "ωB97M-V single point, 2 runs (116 atoms): 1,195 to 2,524 s each on 16 vCPUs (AMD EPYC, Intel Xeon)."]}